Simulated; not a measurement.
{"formula": "SrTiO3", "space_group": "Pm-3m", "property": "the elastic constants, and the bulk, shear and Young's moduli", "method": {"name": "small strains, starting from the crystal as relaxed in r²SCAN+D4", "program": "our DFT code", "run_in": "r²SCAN+D4", "as_run": ["Our DFT code strained the relaxed crystal, in r²SCAN+D4."], "in_general": "The cell is strained slightly along each independent direction, its atoms are relaxed, and the elastic constants are read from the stresses, in the ground state's own method and magnetic order. The moduli are Hill's means for a dense polycrystal at 0 K. They say how a perfect crystal gives at first, and nothing of when it yields or breaks. Our DFT code, VASP or ABINIT gives the forces and stresses, and our own scripts fit the constants to them. Outside our DFT code they also relax the atoms, and they correct VASP's stress for its cutoff."}, "notes": ["Our DFT code strained the relaxed crystal, in r²SCAN+D4."], "values": {"bulk_modulus_in_GPa": 192, "shear_modulus_in_GPa": 124, "Young's_modulus_in_GPa": 307}, "structure": {"cell": {"a": 3.899}, "sites": [["Sr", "1a", 0, 0, 0], ["Ti", "1b", 0.5, 0.5, 0.5], ["O", "3c", 0, 0.5, 0.5]], "relaxed_in": "r²SCAN+D4", "starting_structure": "a measured one from the Crystallography Open Database"}, "notes_on_the_results": {"notes": ["Elastic constants in GPa (atoms relaxed under strains of about 1%): C₁₁ = 359, C₁₂ = 108, C₄₄ = 124.", "A polycrystal, by Hill's mean: bulk modulus 192 GPa, shear modulus 124 GPa, Young's modulus 307 GPa, Poisson's ratio 0.23.", "A scan of these strained cells with the program dftd4 found no sharp step in D4."]}, "run_times": {"this_calculation": ["Our DFT code, r²SCAN+D4 relaxation in a fixed cell for the elastic constants, 3 runs (5 atoms, 500 k-points, 1 step): 2 to 15 s each on 4 vCPUs, summing to 26 s.", "dftd4, D4 dispersion coefficients under strain (5 atoms): 2 s on 4 vCPUs (AMD EPYC).", "Together these used 1.9 vCPU-minutes."]}}